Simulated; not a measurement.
{"formula": "C3H4FeO5", "space_group": "Pc", "property": "effective masses", "method": {"name": "r²SCAN+U+rVV10 without spin–orbit coupling or phonons, as the bare bands' conductivity masses, averaged over each edge's carriers at 300 K", "program": "The DFT code and BoltzTraP2 26.3.1"}, "notes": ["The layers lie in the bc plane.", "A carrier's mass is the harmonic mean over directions.", "The distance to the next band is the least at one k-point, among the states within 0.1 eV of the edge.", "The moments are held in their order, which a real crystal may have lost at 300 K. Another order, even of nearly the same energy, can halve or double a heavy mass.", "Values are capped at 50 mₑ. A heavier mass is only rough, and the interpolation's noise can make it far too light.", "These masses can depend strongly on the U, and with the same U two codes differed by a quarter in one of our tests. Real carriers in such a crystal may hop as small polarons, which are left out.", "Coordinates of k are in the reciprocal axes of the conventional cell.", "The remaining notes are on the crystal's structure and ground state.", "In our tests on oxides, the gap in r²SCAN with a U missed measured ones by 0.5 eV on average, and was about as often too wide as too narrow.", "r²SCAN+U+rVV10 can choose the wrong magnetic order, or give one to a crystal that really has none."], "caution": "Some of these results are doubtful; see the notes after them.", "values": {"electron_mass_mₑ": 14, "electron_masses_by_direction_mₑ": {"along c": 8.8, "along b": 10, "normal to the bc plane": "over 50"}, "electron_mass_within_layers_mₑ": 9.5, "electron_density_of_states_mass_mₑ": 11, "effective_density_of_conduction_states_at_300_K_per_cm3": 9.6e+20, "conduction_bottom_at": "near k = (0, 0.2, 0)", "distance_to_the_next_conduction_band_of_its_spin_eV": 0.01, "hole_mass_mₑ": "over 50", "hole_masses_by_direction_mₑ": {"along c": 20, "along b": "over 50", "normal to the bc plane": "over 50"}, "hole_mass_within_layers_mₑ": 39, "hole_density_of_states_mass_mₑ": 21, "effective_density_of_valence_states_at_300_K_per_cm3": 2.5e+21, "valence_top_at": "Γ", "distance_to_the_next_valence_band_of_its_spin_eV": 0.02}, "structure": {"cell": {"a": 9.255, "b": 6.056, "c": 9.282, "beta": 98.91}, "sites": [["Fe", "2a", 0, 0.2462, 0], ["Fe", "2a", 0.2787, 0.255, 0.5441], ["H", "2a", 0.3795, 0.1034, 0.2084], ["H", "2a", 0.5874, 0.2163, 0.1384], ["H", "2a", 0.5636, -0.0119, 0.4986], ["H", "2a", 0.6116, 0.0703, 0.6832], ["H", "2a", 0.7034, 0.4501, 0.8776], ["H", "2a", 0.6483, 0.4284, 0.5352], ["H", "2a", 0.7327, 0.2623, 0.4141], ["H", "2a", 0.8855, 0.3983, 0.6329], ["C", "2a", 0.0531, 0.1056, 0.2996], ["C", "2a", 0.2269, 0.3943, 0.8279], ["C", "2a", 0.3605, 0.4718, 0.2956], ["C", "2a", 0.5496, 0.0492, 0.1102], ["C", "2a", 0.7302, 0.4262, 0.4626], ["C", "2a", 0.922, 0.0324, 0.725], ["O", "2a", 0.1025, 0.0686, 0.4328], ["O", "2a", 0.1025, 0.2429, 0.2203], ["O", "2a", 0.1765, 0.2589, 0.7326], ["O", "2a", 0.177, 0.4323, 0.9456], ["O", "2a", 0.3958, 0.0332, 0.1181], ["O", "2a", 0.4163, 0.4636, 0.6888], ["O", "2a", 0.4003, 0.3052, 0.373], ["O", "2a", 0.8699, 0.0251, 0.0985], ["O", "2a", 0.8794, 0.1956, 0.7917], ["O", "2a", 0.8718, 0.4808, 0.5418]], "relaxed_in": "r²SCAN+U+rVV10 (U = 2.5 eV on Fe)", "starting_structure": "a measured one from the Crystallography Open Database"}, "ground_state": {"method": "r²SCAN+U+rVV10", "program": "dft", "energy_above_hull_meV_per_atom": 160, "magnetic_order": "antiferromagnetic"}, "notes_on_the_results": {"notes": ["Electrons, whose edge lies at a point near k = (0, 0.2, 0): 8.85 mₑ along c, 10.4 along b and 85 normal to the bc plane, with a harmonic mean of 13.6. Within the layers the mass runs from 8.85 mₑ along c to 10.4 along b, with a harmonic mean of 9.54. Their density-of-states mass, with all bands and valleys, is 11.4 mₑ. At the edge's own wavevector, the next band of its spin lies 0.14 eV higher. Among the states within 0.1 eV of the edge, that vertical distance falls to about 0.01 eV.", "The valence band comes within 0.02 eV of its top at a point near k = (0, 0.2, 0) too.", "Holes, whose edge lies at Γ: 19.5 mₑ along c, 5000 along b and 8400 normal to the bc plane, with a harmonic mean of 58. Within the layers the mass runs from 19.5 mₑ along c to 5100 along b, with a harmonic mean of 38.8, or 28.0 with the heavier counted as 50. Their band comes within 0.02 eV of that edge at a point near k = (0, 0.2, 0), where the gap counts as direct. Their density-of-states mass, with all bands and valleys, is 21.5 mₑ. At the edge's own wavevector, the next band of its spin lies 0.10 eV lower. Among the states within 0.1 eV of the edge, that vertical distance falls to about 0.02 eV.", "The remaining notes are on the crystal's structure and ground state.", "The crystal's relaxation moved far from the starting structure.", "Its volume ends 5% smaller than in the measured structure from which it began. The calculation leaves out thermal and zero-point expansion."], "on_the_method": {"known_error": "We have no test on magnets or on bands as narrow as its electrons' and holes', whose masses depend strongly on the functional and the U, and whose real carriers often hop as small polarons."}}, "run_times": {"this_property": ["r²SCAN+U+rVV10 single point with band energies, 5 runs (52 atoms, 72 k-points, spin-polarised): from 97 s (bands at 1 k-point) to 6.6 min (bands at 320 k-points) on 16 vCPUs (AMD EPYC), summing to 20 min.", "BoltzTraP2, band interpolation and Boltzmann transport (52 atoms, 12 bands, 323 irreducible k-points): 4 s on 4 vCPUs (Intel Xeon).", "Together these used 5.4 vCPU-hours."]}}